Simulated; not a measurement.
{"formula": "LaMgNi", "space_group": "P-62m", "property": "orbital make-up of the electronic states", "method": {"name": "r²SCAN, with Löwdin's projections of the states", "program": "our DFT code", "known_error": "In our tests on 61 crystals, our DFT code and VASP agreed within 0.05 eV on a centre and 1 point on a share nine times in ten, but another choice of orbitals often changes a share by 10 to 60% of itself, and typically moves a centre by 0.1 eV, or by 0.3 for an early metal's d and 0.7 for a metal's p."}, "notes": ["Our DFT code projects the states on free atoms' orbitals, made orthogonal by Löwdin's method, and our own script averages over energy, so counts and shares are approximate.", "A shell's centre is the mean energy of the middle 80% of its filled states, over all its element's atoms, and its marks are the means around their 10% and 90% points. Its count includes its share of the bonds, so a formally empty shell has one too.", "Energies are from the Fermi level, and states are counted down to −12 eV, or −17 for La 5d. A shell may have gaps between its marks, so its centre is a mean and needn't be a level. Weight in a distant band can pull a mark far out, and the centre too.", "Densities of states are of both spins, and are converged to about 5%, except beside narrow peaks and in dips. Those at the Fermi level are averaged over about 0.1 eV, so beside a steep edge they take in its tail.", "The rest of the states lies in shells that aren't named, such as most elements' outer s, or in no orbital, as between the atoms. Most metals' empty p shells aren't projected on, so their neighbours' counts and shares take in part of that weight.", "The d shell of La is wide enough to take in part of the neighbours' states, so its weight in the filled states and at the Fermi level can be too high.", "The f shell of La is empty in the free atom, so its count is mixed in from other states, and its weight in the filled states and at the Fermi level depends much on the projection."], "values": {"filled_shells": {"La 5d": {"electrons_per_atom": 2.7, "centre_eV": -1.82, "lower_mark_eV": -3.5, "upper_mark_eV": -0.2}, "La 4f": {"electrons_per_atom": 0.2, "centre_eV": -1.26, "lower_mark_eV": -2.4, "upper_mark_eV": -0.2}, "Ni 3d": {"electrons_per_atom": 9.0, "centre_eV": -1.66, "lower_mark_eV": -2.2, "upper_mark_eV": -1.2}}, "states_at_the_fermi_level_per_eV_per_atom": 0.77, "mean_states_per_eV_per_atom_in_ranges_from_the_fermi_level": {"−1.5 to 0 eV": 1.01, "−0.3 to 0 eV": 0.73, "0 to 0.3 eV": 0.77, "0 to 1.5 eV": 0.77}, "shares_at_the_fermi_level_percent": {"La 5d": 49, "Ni 3d": 16, "La 4f": 6, "the rest": 29}, "states_at_the_fermi_level_per_eV_per_atom_of_its_element": {"La 5d": 1.13, "La 4f": 0.13, "Ni 3d": 0.37}}, "structure": {"cell": {"a": 7.62, "c": 3.973}, "sites": [["La", "3f", 0.421, 0, 0], ["Mg", "3g", 0.7697, 0, 0.5], ["Ni", "1a", 0, 0, 0], ["Ni", "2d", "1/3", "2/3", 0.5]], "relaxed_in": "r²SCAN", "starting_structure": "a calculated one from the Alexandria database"}, "ground_state": {"method": "r²SCAN", "program": "our DFT code", "energy_above_hull_meV_per_atom": 12, "magnetic_order": "none"}, "notes_on_the_results": {"notes": ["Within 1.5 eV of the Fermi level the density of states, per eV and atom and averaged over about 0.1 eV, is highest (4.73) at the lower end of that range. Within 1.5 eV of the Fermi level it is lowest (0.44) at −0.65 eV."]}, "run_times": {"this_property": ["Our DFT code, r²SCAN single point with density of states (9 atoms, 324 k-points, 1,700-point k-mesh for the density of states): 25 s on 16 vCPUs (AMD EPYC)."]}}